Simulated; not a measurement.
{"formula": "Mg2FeIr5Si2", "space_group": "P4/mbm", "property": "relaxed structure and formation energy", "method": {"name": "r²SCAN", "program": "our DFT code", "known_error": "On magnetic metals in our tests, it missed measured formation enthalpies by 0.08 eV per atom and volumes by 2% on average. Its competing phases and elements may have used any of our builds. Put on one zero, their energies agreed within 0.13 meV per atom in nine of ten, but about one magnetic run in fifty ended in another state."}, "notes": ["A learned potential took the relaxation's first steps, and DFT finished it. No distortion of lower symmetry was looked for, except any that an order of spins or orbitals brings, so the crystal may be unstable against one.", "The values with spin–orbit coupling rest on a further run, with no atom moved and the spins started along c. All the others leave it out. In our tests on six compounds, our DFT code and VASP differed by 0.01 eV per atom on average in the coupling's effect on the formation energy.", "The hull is built from a list of measured and predicted phases of these elements, in the same method. Most of those were relaxed by a learned potential and then loosely by DFT, which in a few left the potential's cell as it was.", "In our tests the cohesive energies of 22 transition metals missed by 0.4 eV per atom on average, and a compound carries its elements' errors in proportion.", "The states at the Fermi level are averaged over about 0.1 eV.", "A label such as Ir1 counts that element's sites, in the structure's order.", "Our list of phases has no other structure of this formula, so none was compared.", "r²SCAN puts the magnetic metals Cr, Fe and Co too low in energy beside many of their compounds, so one that has been made can seem unstable, most of all where that element is among its competing phases. In our tests, the formation energies of CoSb, Co₂P, Zr₂Co, HfCo₂, FeGe, FeSi and Cr₃Si lay about 0.1 to 0.2 eV per atom above measured ones, but those of Pt's alloys with Cr or Fe (CrPt₃, FePt, FePt₃ and Fe₃Pt) lay about as far below.", "r²SCAN can give a metal moments that are too large, or that the real one lacks, and can choose the wrong order."], "values": {"formation_energy_eV_per_atom": -0.504, "energy_above_hull_meV_per_atom": 64, "cohesive_energy_eV_per_atom": 5.81, "band_gap_eV": 0.0, "states_at_fermi_level_per_eV_per_atom": 0.25, "unenhanced_sommerfeld_coefficient_mJ_per_K2_per_mol_of_atoms": 0.58, "density_g_per_cm3": 12.71, "volume_Å3_per_atom": 14.65, "magnetic_order": "ferromagnetic", "kind_of_order_is_decided_in_this_method": true, "net_moment_μB_per_formula_unit": 4.44, "formation_energy_with_spin_orbit_eV_per_atom": -0.479, "band_gap_with_spin_orbit_eV": 0.0, "states_at_fermi_level_with_spin_orbit_per_eV_per_atom": 0.26, "dimensions_of_bonding": 3, "is_polar": false, "nearest_neighbours_Å": {"Ir–Si": 2.35, "Fe–Ir": 2.61, "Mg–Si": 2.65}, "neighbours": {"Mg": "3 Si (1 at 2.65 and 2 at 2.87 Å), 10 Ir (2 at 2.82, 4 at 2.95 and 4 at 3.06 Å) and 2 Mg at 3.30 Å", "Fe": "8 Ir at 2.61 Å [cube]", "Ir1": "4 Si at 2.39 Å, 4 Mg at 2.82 Å and 4 Ir at 2.89 Å", "Ir2": "2 Si at 2.35 Å (89° apart), 2 Fe at 2.61 Å, 4 Ir (2 at 2.86, 1 at 2.89 and 1 at 3.01 Å) and 4 Mg (2 at 2.95 and 2 at 3.06 Å)", "Si": "6 Ir (4 at 2.35 and 2 at 2.39 Å) and 3 Mg (1 at 2.65 and 2 at 2.87 Å)"}, "shortest_distances_of_other_pairs_Å": {"Fe–Fe": 3.3, "Si–Si": 3.3, "Mg–Fe": 3.5, "Fe–Si": 3.7}, "lowest_mixture_of_other_formulas": [{"formula": "MgIr4Si2", "space_group": "Pnma", "share_of_atoms": 0.467, "formation_energy_eV_per_atom": -0.646, "structure_is_by_analogy": true}, {"formula": "Mg2Ir3Si", "space_group": "Cmmm", "share_of_atoms": 0.4, "formation_energy_eV_per_atom": -0.611, "structure_is_by_analogy": true}, {"formula": "Fe3Ir", "space_group": "P4/mmm", "share_of_atoms": 0.133, "formation_energy_eV_per_atom": -0.164, "structure_is_by_analogy": true}], "energy_above_that_mixture_meV_per_atom": 64}, "structure": {"cell": {"a": 9.43, "c": 3.296}, "sites": [["Mg", "4g", 0.1713, 0.6713, 0], ["Fe", "2a", 0, 0, 0], ["Ir", "2c", 0, 0.5, 0.5], ["Ir", "8j", 0.0716, 0.2025, 0.5], ["Si", "4g", 0.37, 0.87, 0]], "relaxed_in": "r²SCAN", "before_relaxation": {"source": "a calculated one from the Alexandria database", "space_group": "P4/mbm", "cell": {"a": 9.477, "c": 3.342}, "sites": [["Mg", "4g", 0.1714, 0.6714, 0], ["Fe", "2a", 0, 0, 0], ["Ir", "2c", 0, 0.5, 0.5], ["Ir", "8j", 0.0715, 0.202, 0.5], ["Si", "4g", 0.3701, 0.8701, 0]]}}, "notes_on_the_results": {"notes": ["The formation energy is relative to hcp Mg, ferromagnetic bcc Fe, fcc Ir and diamond Si.", "Its electrons could fill whole bands, but these overlap the next by at least 1.33 eV."]}, "run_times": {"relaxation_and_ground_state": ["The learned potential PET-OMat, first guess at the structure, which DFT may not use (20 atoms): 11 s on 4 vCPUs (AMD EPYC).", "Our DFT code, r²SCAN single point, 4 runs (20 atoms): from 32 s (108 k-points, light settings) to 51 s (108 k-points, spin-polarised, light settings) on 4 vCPUs (Intel Xeon), summing to 2.7 min.", "Our DFT code, r²SCAN single point, 10 runs (spin-polarised): from 12 s (40 atoms, 54 k-points, light settings) to 90 s (40 atoms, 162 k-points) on 16 vCPUs, summing to 6.8 min.", "Our DFT code, r²SCAN relaxation, 4 runs (spin-polarised): from 32 s (20 atoms, 126 k-points, 6 steps) to 2.2 min (40 atoms, 162 k-points, 5 steps) on 16 vCPUs (Intel Xeon), summing to 5.3 min.", "Our DFT code, r²SCAN single point with band energies (20 atoms, 324 k-points, bands at 108 k-points, spin-polarised): 64 s on 16 vCPUs (Intel Xeon).", "Our DFT code, r²SCAN single point with density of states (20 atoms, 81 k-points, 648-point k-mesh for the density of states, spin-polarised): 55 s on 16 vCPUs (Intel Xeon).", "Our DFT code, r²SCAN+SOC single point with density of states (20 atoms, 81 k-points, 648-point k-mesh for the density of states): 2.7 min on 16 vCPUs (Intel Xeon).", "Together these used 4.7 vCPU-hours."]}}